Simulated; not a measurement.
{"property": "binding of a point defect to a dislocation", "host": "GaN", "host_structure": "wurtzite", "dislocation": "threading edge (a-type) dislocation", "burgers_vector": "1/3⟨11-20⟩, 3.18 Å long", "line": "[0001]", "glide_plane": "{1-100}", "form": "8 ring (rings as seen along the line), which in r²SCAN lies 0.12 eV/Å above the lowest form found", "defect": "Sc in place of Ga", "series": ["Substitutes for Ga, and its vacancy, at the threading edge (a-type) dislocation (8 ring) in GaN, by defect", "Sc in place of Ga at the dislocations of GaN, by dislocation"], "definition": "The defect's energy in the perfect crystal less that at its best place found at the core, each over the same cell without it, so that a positive value means attraction. The defect is defined by the atoms added and removed, and may take any shape. The main value has the Fermi level at the middle of each method's own gap, and on each side the charge that HSE06 makes stable there, among those found. The cores' own bands keep their filling.", "cell": "A periodic cell of 680 atoms, 10.4 Å long along the line, has two straight dislocations of opposite sign. Each lies 18 Å from the nearest other, and the cell was strained to cancel its mean stress, except along the line. One dislocation takes the defect.", "method": "Plane-wave PAW DFT in our DFT code, at 0 K, with no vibrations or spin–orbit coupling. Every run has a cutoff of 330 eV (the middle of its fade, and below the program's default for many elements) and Gaussian smearing of 0.01 eV. r²SCAN relaxed the structures, at its own lattice. The values in HSE06 and a dielectric-dependent r²SCAN hybrid (18.4% exact exchange, which is 1/ε∞ in r²SCAN) are single points on those. Each supercell's energy follows our DFT code's search for lower electronic states, magnetic ones included. The reference is a perfect supercell of 672 atoms with the same length along the line. Forces are under 0.02 eV/Å, at the k-point (¼, ¼, ¼). Charged cells have Kumagai and Oba's correction, with r²SCAN's static permittivity (a mean of 9.9), and the two cells are aligned by the potential at the atoms farthest from the cores. A charge counts only where our own test finds its carriers bound to the defect, and not spread through the cell or along a core. A carrier that only a hybrid's own relaxation would trap is missed.", "search": "At the core the learned potential PET-MAD made 61 relaxations, from unlike sites and from random leaps. At each charge of the main search another learned potential relaxed 41 starts. DFT relaxed 8 structures: the lowest of those and some sites picked for their strain or bonding, and at other charges its own lowest. The perfect crystal was searched likewise, with 3 in DFT.", "known_errors": "This kind of calculation missed its small check against measurements. In Si, r²SCAN binds neutral O 44% and neutral B 90% more strongly than measured, and neutral Au 53% more weakly, though measurements average over sites. A weaker check of sites, mostly against images of nitride alloys, passed with 9 of 10: in eight cases in GaN, AlN and diamond (four from one experiment) r²SCAN puts the solute on the observed side of the core, as its size alone would, and in GaN it picks the dislocation that gathers more Al, but not the one that gathers more Mg. Binding energies in other hosts, and the charge levels, are unchecked. In 15 repeats, a cell with 1.8 times the atoms changed r²SCAN's binding by 0.025 eV (3%) on average, and by up to 0.08 eV (20%) for a charged dopant in GaAs. In 5, a longer line changed it by 0.016 eV (1%) on average. In 29 random cases, two searches from different seeds, one twice as wide and neither with exchanges of atoms, gave main values within 0.05 eV in 25. For a vacancy and an interstitial in SiC they differed by 0.6 and 0.7 eV (19 and 66%). In 6 cases the energy at some charge differed by over 0.1 eV, so the other charges and the levels are less sure. On 67 bindings in 14 semiconductors, r²SCAN in VASP differed by 0.024 eV (2%) on average, and at most by 0.18 eV (43%), for Cu in InP. That leaves out five in which VASP ended in another spin state, and those in which it gave no value. In 58 tests of r²SCAN, PBEsol and RPBE on small cells, these settings gave forces within 0.5% of those at 600 eV with the default cores.", "doubts": ["Some of these results are doubtful; see the notes after them."], "charge": {"at_the_core": 0, "in_the_perfect_crystal": 0}, "binding_energy_eV": {"r²SCAN": 1.8, "HSE06": 1.71, "dielectric-dependent r²SCAN hybrid": 1.65}, "agreement": "All find attraction. They span 0.15 eV, or 9% of their mean size.", "by_charge": {"+2": {"r²SCAN at the core": "not calculated", "r²SCAN in the perfect crystal": "leaves holes in a band"}, "+1": {"r²SCAN at the core": "leaves holes in a band", "r²SCAN in the perfect crystal": "not calculated"}, "0": {"r²SCAN at the core": "5 N at 2.06–2.54 Å, 0.0 μB", "r²SCAN in the perfect crystal": "4 N at 2.06–2.07 Å, 0.0 μB", "binding_eV": {"r²SCAN": 1.8, "HSE06": 1.71}}, "−2": {"r²SCAN at the core": "not calculated", "r²SCAN in the perfect crystal": "leaves electrons in a band"}}, "charge_levels": {"about": "Transitions between the charges that count, in eV above the perfect crystal's valence edge, so with no shallow, hydrogen-like ones. HSE06 has only the charges that r²SCAN makes stable, or nearly so, in or near its gap, at the core or in the crystal. The core's are given only within the window in which the clean core stays neutral, as judged by the clean array's bands and by opening or forming a bond to trap two carriers, with like trials of one. Here it's narrowed by a deeper trap, which separate runs found by relaxing a guest's charged form without the guest.", "r²SCAN": {"crystal's_gap": 2.37, "in_the_perfect_crystal": "none found", "window": [0.5, 2.03], "at_the_core": "none found", "binding_eV_with_the_Fermi_level_at_the_window's_ends": [1.8, 1.8]}, "HSE06": {"crystal's_gap": 3.21, "in_the_perfect_crystal": "none found", "window": [0.65, 2.76], "at_the_core": "none found", "binding_eV_with_the_Fermi_level_at_the_window's_ends": [1.71, 1.71]}}, "by_place": {"about": "r²SCAN's binding at each unlike place that it relaxed, with the charge 0 there and in the perfect crystal.", "columns": ["x from the core's middle (Å)", "y", "the clean site's volume (% over the crystal's)", "nearest atoms", "binding (eV)"], "rows": [[1.7, 1.4, 10.7, "5 N at 2.06–2.54 Å", 1.8], [-1.8, 1.5, 10.4, "5 N at 2.13–2.42 Å", 1.73], [-0.1, 2.4, 15.6, "4 N at 2.08–2.27 Å", 1.35], [-0.1, -0.2, 6.8, "3 N at 1.98–2.04 Å", 0.62], [-12.0, 0.3, -1.0, "4 N at 2.05–2.07 Å", -0.07, "between the dislocations"], [1.4, -1.4, -8.3, "4 N at 1.96–2.05 Å", -0.38]]}, "structures_in_r²SCAN": {"about": "Of the main states. Atoms are given in Å from the guest, with z along the line, and at the core y normal to {1-100}. The crystal's nearest neighbours are 1.95 Å apart. A Löwdin charge depends on its basis, and suits only a comparison of the two places.", "clean_core": {"period_ang": 5.18, "in_5.18_ang_of_line": {"rings_of_3_4_5_or_7_atoms": {}, "atoms_without_their_four_usual_neighbours": {"Ga bonded to 3 N": 1, "N bonded to 3 Ga": 1}}, "shortest_and_longest_bonds_ang": {"Ga–N": [1.82, 2.22]}, "least_and_greatest_bond_angle_deg": [90, 129]}, "at_the_core": {"ang_from_the_core's_middle": 2.2, "side": "away from the extra half-plane (stretched)", "clean_site's_Voronoi_volume_percent_over_the_crystal's": 10.7, "clean_site's_neighbours": {"N": 4}, "electron's_potential_energy_at_the_clean_site_over_the_far_atoms'_eV": -0.35, "nearest_atoms": "5 N at 2.06–2.54 Å", "ang_off_its_site": 0.22, "host_atoms_that_moved_over_0.3_bonds": 4, "Lowdin_charge_e": 1.31, "moment_added_to_the_cell_muB": 0.0, "atoms": ["Sc 0.00 0.00 0.00", "N 0.38 -0.01 2.03", "N 1.11 -1.74 -0.54", "N 1.86 1.15 -0.50", "N -1.60 -1.72 -0.51", "N -2.24 1.10 -0.48", "Ga -0.24 -2.89 0.12", "N 0.47 -0.02 -3.06", "Ga 1.10 -1.75 -2.45", "Ga 1.89 1.16 -2.43", "Ga 1.06 -1.68 2.67", "Ga 1.63 2.95 0.14", "Ga 1.81 1.13 2.68", "Ga -1.64 -2.03 -2.33"]}, "in_the_perfect_crystal": {"nearest_atoms": "4 N at 2.06–2.07 Å", "ang_off_its_site": 0.04, "host_atoms_that_moved_over_0.3_bonds": 0, "Lowdin_charge_e": 1.21, "moment_added_to_the_cell_muB": 0.0, "relaxation_volume_from_the_cell's_pressure_ang3": 5.7, "atoms": ["Sc 0.00 0.00 0.00", "N 1.70 -0.98 -0.63", "N -1.70 -0.98 -0.63", "N 0.00 1.96 -0.63", "N 0.00 0.00 2.07", "N 0.00 0.00 -3.15", "Ga 1.62 -0.93 -2.57", "Ga -1.62 -0.93 -2.57", "Ga 0.00 1.87 -2.57", "Ga 1.62 -2.78 0.04", "Ga -1.62 -2.78 0.04", "Ga 3.22 -0.01 0.04", "Ga -3.22 -0.01 0.04", "Ga 1.60 2.79 0.04", "Ga -1.60 2.79 0.04", "Ga -1.60 -0.92 2.66", "Ga 1.60 -0.92 2.66", "Ga 0.00 1.85 2.66"]}}, "notes_on_the_results": {"doubts": ["With the guest replaced by Ga again, the dislocation relaxed up to 0.29 eV below the clean cell in r²SCAN. In every method such a fall is taken off the binding of each state whose core has changed in that way, which for the main one is 0.29 eV in r²SCAN, 0.48 eV in HSE06 and 0.88 eV in the dielectric-dependent r²SCAN hybrid. A state that is only about halfway there is unsure by the whole fall, and a level includes any difference between its two charges' falls.", "Atoms over two bonds from the defect moved by up to 0.7 Å, so the core has shifted or been rebuilt, and the value holds for one defect in each 10 Å of line."]}, "run_times": ["r²SCAN relaxation of the host alone in the dipole's cell, with a search for lower electronic states, in our DFT code (680 atoms): 1,029 s on 32 vCPUs (AMD EPYC).", "a search of a defect's sites and shapes, with the learned potential PET-MAD, 2 runs (672 to 680 atoms): 157 to 325 s each on 16 vCPUs (AMD EPYC, Intel Xeon).", "r²SCAN relaxation of the defect in the dipole's cell, with a search for lower electronic states, in our DFT code, 8 runs (680 atoms): 47 to 123 s each on one H100.", "relaxations with a learned potential, and not DFT, 7 runs (672 to 680 atoms): 6 to 19 s each on one shared H100.", "r²SCAN relaxation of the host after the guest has left, in the dipole's cell, with a search for lower electronic states, in our DFT code, 2 runs (680 atoms): 43 to 53 s each on one H100.", "HSE06 single point of the defect in the dipole's cell, with a search for lower electronic states, in our DFT code (680 atoms): 88 s on one H100.", "HSE06 single point of the host alone in the dipole's cell, with a search for lower electronic states, in our DFT code (680 atoms): 77 s on one H200.", "HSE06 single point of the host after the guest has left, in the dipole's cell, with a search for lower electronic states, in our DFT code (680 atoms): 84 s on one H100.", "r²SCAN relaxation of carriers that the clean core traps, in the dipole's cell, with a search for lower electronic states, in our DFT code, 2 runs (680 atoms): 3,060 to 13,334 s each on 32 vCPUs (AMD EPYC).", "r²SCAN relaxation of carriers that the clean core traps, in the dipole's cell, with a search for lower electronic states, in our DFT code, 7 runs (680 atoms): 47 to 89 s each on one H100.", "HSE06 single point of carriers that the clean core traps, in the dipole's cell, with a search for lower electronic states, in our DFT code (680 atoms): 86 s on one H100.", "dielectric-dependent r²SCAN hybrid single point of the defect in the dipole's cell, with a search for lower electronic states, in our DFT code (680 atoms): 110 s on one H100.", "dielectric-dependent r²SCAN hybrid single point of the host alone in the dipole's cell, with a search for lower electronic states, in our DFT code (680 atoms): 110 s on one H100.", "dielectric-dependent r²SCAN hybrid single point of the host after the guest has left, in the dipole's cell, with a search for lower electronic states, in our DFT code (680 atoms): 108 s on one H100.", "r²SCAN relaxation of the host alone in the perfect supercell, with a search for lower electronic states, in our DFT code (672 atoms): 531 s on 32 vCPUs (AMD EPYC).", "r²SCAN relaxation of the defect in the perfect supercell, with a search for lower electronic states, in our DFT code, 3 runs (672 atoms): 46 to 57 s each on one H100.", "HSE06 single point of the defect in the perfect supercell, with a search for lower electronic states, in our DFT code (672 atoms): 83 s on one H100.", "HSE06 single point of the host alone in the perfect supercell, with a search for lower electronic states, in our DFT code (672 atoms): 81 s on one H100.", "dielectric-dependent r²SCAN hybrid single point of the defect in the perfect supercell, with a search for lower electronic states, in our DFT code (672 atoms): 107 s on one H100.", "dielectric-dependent r²SCAN hybrid single point of the host alone in the perfect supercell, with a search for lower electronic states, in our DFT code (672 atoms): 99 s on one H200."]}